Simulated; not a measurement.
{"formula": "Mn4OF6", "space_group": "P4_2/nmc", "property": "magnetic ground state among collinear orders", "method": {"name": "r²SCAN+U (U = 1.7 eV on Mn)", "program": "dft", "known_error": "On oxides and halides with a U in our tests, it told rightly whether a magnet has a net moment or is an antiferromagnet in 158 of 184, missed measured ordered moments by 0.3 μB on average, and gave an order to 10 of 11 that really have none. Its competing phases and elements may have used one too. Put on one zero, their energies agreed within 0.13 meV per atom in nine of ten, but about one magnetic run in fifty ended in another state."}, "notes": ["The moments are spins alone, and a site's is that within a sphere whose radius is about 0.4 of its atom's shortest bond.", "In our tests on five chlorides and bromides, the gap in r²SCAN with a U was up to 1.5 eV too narrow. We have tested no fluoride, whose gap may be several eV too narrow."], "caution": "Some of these results are doubtful; see the notes after them.", "structure": {"origin_choice": 2, "cell": {"a": 7.169, "c": 5.151}, "sites": [["Mn", "8g", 0.25, 0.0003, 0.0557], ["O", "2a", 0.75, 0.25, 0.75], ["F", "4d", 0.25, 0.25, 0.3325], ["F", "8f", 0.5409, 0.4591, 0.25]], "relaxed_in": "r²SCAN+U (U = 1.7 eV on Mn)", "starting_structure": "a calculated one from the Materials Project"}, "values": {"magnetic_order": "antiferromagnetic", "kind_of_order_is_decided_in_this_method": true, "net_moment_μB_per_formula_unit": 0.0, "site_moments_μB": {"Mn": [4.18, -4.18]}, "list_of_orders": [{"order": "spins opposed in half of the Mn–Mn pairs at 3.25 Å, none at 3.57 Å, all at 3.61 Å, half at 3.63 Å, half at 4.05 Å and none at 5.17 Å", "energy_meV_per_magnetic_atom": -24}, {"order": "spins opposed in half of the Mn–Mn pairs at 3.25 Å, all at 3.57 Å, 3/5 at 3.61 Å, all at 3.63 Å, half at 4.05 Å and all at 5.17 Å", "energy_meV_per_magnetic_atom": -24}, {"order": "the ground state's order (spins opposed in half of the Mn–Mn pairs at 3.25 Å, all at 3.57 Å, 3/5 at 3.61 Å, all at 3.63 Å, half at 4.05 Å and none at 5.17 Å)", "energy_meV_per_magnetic_atom": -23}, {"order": "spins opposed in half of the Mn–Mn pairs at 3.25 Å, all at 3.57 Å, 3/5 at 3.61 Å, half at 3.63 Å, half at 4.05 Å and none at 5.17 Å", "energy_meV_per_magnetic_atom": -23}, {"order": "spins opposed in all of the Mn–Mn pairs at 3.25 Å, all at 3.57 Å, 2/5 at 3.61 Å, half at 3.63 Å, all at 4.05 Å and none at 5.17 Å", "energy_meV_per_magnetic_atom": -21}, {"order": "parallel spins", "energy_meV_per_magnetic_atom": 0}]}, "ground_state": {"method": "r²SCAN+U", "program": "dft", "energy_above_hull_meV_per_atom": 4}, "notes_on_the_results": {"notes": ["By their coarse meshes of k-points, the list's energies can be several meV off.", "Learned potentials relaxed some other structures of this formula and put them higher, and DFT didn't calculate them, so one may still be lower.", "Spins are opposed in half of the Mn–Mn pairs at 3.23 Å and in all at 3.58 Å. The spins form alternating (110) layers, 2.5 Å apart.", "No state is clearly lower than this one, of those found from 33 collinear starts. The list's distances and energies, per Mn, are from rougher runs with fewer k-points, on the structure relaxed from parallel spins. With the two compared states relaxed and with the full k-points, this state lies 25 meV per Mn below parallel spins. The list leaves out further states, from −23 up.", "In its magnetic order, a distortion shifts atoms by up to 0.02 Å, which is averaged out in the structure that is given."]}}